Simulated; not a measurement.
{"formula": "Cs3(HSeO4)(SeO4)", "space_group": "P2_1/m", "property": "Bader charges", "method": {"name": "r²SCAN, with Bader's analysis of the density", "program": "our DFT code", "known_error": "In our tests on over 100 crystals, our DFT code's and VASP's mean charges of an element differed by 0.01 e in the median, and by about 0.3 e at most, in perchlorates, where our DFT code's match a calculation with all the electrons."}, "notes": ["Sites are numbered by element in the order of the structure's list, and are given only where an element's atoms differ by 0.05 e or more.", "A Bader charge is not an oxidation state: in a salt it's usually smaller, and in an alloy it also counts how the atoms share the space.", "Our own script averages the atoms' charges, and gives any maximum of the density on a bond between two like atoms of a non-metal or metalloid to those atoms.", "The remaining notes are on the crystal's structure and ground state.", "The gap in r²SCAN is typically 20 to 30% too narrow, by our tests."], "values": {"mean_charges_e": {"Cs": 0.91, "H": 0.64, "Se": 2.92, "O": -1.15}, "charges_of_unlike_sites_e": {"O1": -1.17, "O2": -1.12, "O3": -1.15, "O4": -1.17, "O5": -1.13, "O6": -1.17}, "mean_basin_volumes_Å3": {"Cs": 35.3, "H": 1.3, "Se": 8.6, "O": 18.3}}, "structure": {"cell": {"a": 8.466, "b": 6.386, "c": 10.908, "beta": 112.08}, "sites": [["Cs", "2e", 0.0025, 0.25, 0.236], ["Cs", "2e", 0.3883, 0.25, 0.0514], ["Cs", "2e", 0.6036, 0.25, 0.4471], ["H", "2e", 0.998, 0.25, 0.7259], ["Se", "2e", 0.2356, 0.25, 0.6767], ["Se", "2e", 0.7621, 0.25, 0.8209], ["O", "2e", 0.0154, 0.25, 0.6365], ["O", "2e", 0.2568, 0.25, 0.5348], ["O", "2e", 0.725, 0.25, 0.958], ["O", "2e", 0.973, 0.25, 0.857], ["O", "4f", 0.3041, 0.037, 0.7629], ["O", "4f", 0.3158, 0.5382, 0.2672]], "relaxed_in": "r²SCAN", "starting_structure": "a measured one, of the deuterated compound, from the Crystallography Open Database"}, "ground_state": {"method": "r²SCAN", "program": "our DFT code", "energy_above_hull_meV_per_atom": 0, "magnetic_order": "none"}, "run_times": {"this_property": ["Our DFT code, r²SCAN single point with Bader charges (28 atoms, 72 k-points): 15 s on 16 vCPUs (AMD EPYC)."]}}